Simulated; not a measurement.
{"formula": "LaAgNb2O7", "space_group": "I-4m2", "property": "refractive index and optical absorption", "method": {"name": "r²SCAN by independent particles, moved to HSE06's gap, without excitons, local fields, phonons or spin–orbit coupling", "program": "dft", "known_error": "In our tests on 54 crystals with direct gaps over 1.2 eV, it missed the refractive index measured below the gap by 3% on average, while Abbe numbers were about a quarter too high, and absorption near the edge was often only half the measured."}, "notes": ["r²SCAN misplaces the f levels of La, so the transitions from or to them are unreliable.", "The onsets share the error of HSE06's gap. In our tests on 25 oxides of early transition metals to which it gave 2 to 4 eV, HSE06 missed the measured gap, mostly an edge of absorption, by 0.4 eV on average, and was usually too wide.", "The remaining notes are on the crystal's structure and ground state.", "r²SCAN puts Cu's and Ag's filled d levels too high, so such a compound's gap is typically 0.8 to 1.5 eV too narrow, and can close."], "caution": "Some of these results are doubtful; see the notes after them.", "structure": {"cell": {"a": 3.888, "c": 21.438}, "sites": [["Ag", "2a", 0, 0, 0], ["La", "2c", 0, 0.5, 0.25], ["Nb", "4f", 0, 0.5, 0.6441], ["O", "2d", 0, 0.5, 0.75], ["O", "4e", 0, 0, 0.1633], ["O", "4e", 0, 0, 0.3354], ["O", "4f", 0, 0.5, 0.5609]], "relaxed_in": "r²SCAN", "starting_structure": "a calculated one from the Materials Project"}, "values": {"refractive_index_at_long_wavelengths": 2.11, "electronic_permittivity": 4.44, "refractive_index_at_589_nm": 2.17, "refractive_index_at_589_nm_by_polarisation": {"across c": 2.12, "along c": 2.25}, "birefringence_at_long_wavelengths": 0.116, "birefringence_at_589_nm": 0.127, "abbe_number": null, "onset_of_direct_absorption_at_1_per_μm_eV": 4.47, "onset_above_band_gap_eV": 1.84, "onset_of_direct_absorption_at_10_per_μm_eV": 4.85, "direct_absorption_at_589_nm_per_μm": 0, "efficiency_of_an_ideal_solar_cell_0.5_μm_thick_by_direct_absorption_percent": 0.7}, "ground_state": {"method": "r²SCAN", "program": "dft", "energy_above_hull_meV_per_atom": 54, "magnetic_order": "none"}, "notes_on_the_results": {"notes": ["Every transition is moved up by 1.10 eV, which makes the least direct gap 2.63 eV, as in HSE06. That is also its band gap.", "The transition across r²SCAN's least direct gap, at Γ, is weak: its Kane energy 2|p|²/m is 0.02 eV, as a mean over polarisations (0.03 across c and 0.00 along c). That is summed over the 3 transitions within about 0.03 eV of the lowest. The first transition at that point whose mean Kane energy is 1 eV or more lies 1.86 eV higher.", "Direct absorption that is under 1 per μm, but can still matter in a thick piece, begins at the least direct gap of 2.63 eV.", "The polarisations' onsets lie close together: their spread, from where one reaches 1 per μm to where all do, is 0.04 eV.", "Up to 10 eV, the mean ε₂, smoothed by 0.1 eV, has 5 peaks, of which the lowest in energy and the most prominent are 4.6 at 5.4 eV, 4.9 at 5.9 eV, 5.5 at 8.2 eV and 4.7 at 9.6 eV.", "The mean index rises by 0.0470 from 656 to 486 nm, for an Abbe number of 24.8, which doesn't count, since the crystal absorbs at or near those wavelengths.", "Sunlight (AM1.5G) offers 4.7 mA/cm² above the band gap of 2.63 eV, of which a film 500 nm thick on a mirror, with no reflection at its front, absorbs 0.3. With only the radiative loss of a perfect absorber with that gap, a film's efficiency would be 0.7%.", "Spin–orbit coupling, which is left out, narrows the least direct gap by 0.16 eV, and may move the onsets by as much."]}, "run_times": {"this_property": ["HSE06 single point with band energies (11 atoms, 72 k-points, bands at 2 k-points): 23 s on 16 vCPUs (AMD EPYC).", "r²SCAN single point with independent-particle optics (11 atoms, 100 k-points, 50-point k-mesh for the optics, 106 bands, k·p interpolation between the k-points): 38 s on 4 vCPUs (AMD EPYC).", "r²SCAN single point with independent-particle optics (11 atoms, 100 k-points, 1 k-point for the optics, 39 empty bands): 15 s on 4 vCPUs (AMD EPYC).", "Together these used 9.7 vCPU-minutes."]}}